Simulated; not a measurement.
{"formula": "In7GaO12", "space_group": "C2/c", "property": "point defect", "of": {"defect": "N on O's site", "site": ["O", "8f", 0.098, 0.1341, 0.7419]}, "method": {"name": "r²SCAN supercell at one k-point, searched from several starting structures in PBEsol, relaxed in VASP, given its energies by single points in our DFT code, corrected for its size, and set against HSE06's band edges", "program": "VASP 6.6.1 for the supercells' structures, with our DFT code for their energies, our DFT code for the band edges and the permittivity, and pydefect 0.10.1 for the correction", "known_error": "Twenty-four acceptors' levels were 0.26 eV from measured ones on average, and mostly too deep; formation energies were 0.5 eV off for Schottky and Frenkel pairs, nearly all in halides, and a like calculation of neutral oxygen vacancies was 0.8 eV off. All those tests but the oxygen vacancies' had VASP's energies for the supercells, and not our DFT code's. The cells weren't relaxed again in our DFT code, which would usually change the energies only slightly. A capture's relaxation and emission peak are more sensitive to that."}, "notes": ["The remaining notes are on the crystal's structure and ground state.", "The gap of an oxide of Zn, Cd, In or tetravalent Sn in r²SCAN is often half the real one."], "caution": "Some of these results are doubtful; see the notes after them.", "structure": {"cell": {"a": 14.171, "b": 10.045, "c": 10.043, "beta": 134.84}, "sites": [["In", "4a", 0, 0, 0], ["In", "4e", 0, 0.2204, 0.25], ["In", "4e", 0, 0.7093, 0.25], ["In", "8f", 0.2148, 0.2512, 0.7178], ["In", "8f", 0.2446, 0.4973, 0.5299], ["Ga", "4b", 0, 0.5, 0], ["O", "8f", 0.0841, 0.3729, 0.4545], ["O", "8f", 0.098, 0.1341, 0.7419], ["O", "8f", 0.1269, 0.3665, 0.0392], ["O", "8f", 0.1336, 0.4155, 0.7617], ["O", "8f", 0.1346, 0.1396, 0.2293], ["O", "8f", 0.1398, 0.0983, 0.5065]], "relaxed_in": "r²SCAN", "starting_structure": "an ordered model of a disordered alloy, made by putting other elements into a structure from the Materials Project or the Crystallography Open Database and relaxing it with the learned potential PET-OMat"}, "values": {"host_band_gap_eV": 2.66, "stable_charges": null, "transition_levels": [{"charges": "+3/+2", "above_valence_band_eV": null, "below_conduction_band_eV": null}, {"charges": "+2/+1", "above_valence_band_eV": null, "below_conduction_band_eV": null}, {"charges": "+1/0", "above_valence_band_eV": null, "below_conduction_band_eV": null}, {"charges": "0/-1", "above_valence_band_eV": 1.9, "below_conduction_band_eV": 0.76}], "formation_energy_with_fermi_level_at_valence_band_top_eV": {"+3": null, "+2": null, "+1": null, "0": 3.0, "-1": 4.89}, "formation_energy_with_fermi_level_in_mid_gap_eV": null, "growth_for_these_energies": {"favours_the_defect": "most", "chemical_potentials_from_elements_at_0_K_eV": {"N": -1.03, "O": -3.07}, "in_equilibrium_with": ["the phases into which the crystal would decompose, in its place", "N₂ gas at 1000 K and 1 bar", "solid InGaO₃ from the Materials Project", "solid InO from Alexandria"]}, "unpaired_electrons": {"+3": null, "+2": null, "+1": 0, "0": 1, "-1": 0}, "capture_of_a_carrier": {"charge_before": -1, "captures": "hole", "zero_phonon_line_eV": 1.9, "relaxation_energy_eV": null, "mean_phonon_energy_meV": null, "huang_rhys_factor": null, "classical_barrier_to_nonradiative_capture_eV": null, "emission_peak_if_radiative_eV": null, "emission_width_at_300_K_eV": null}}, "ground_state": {"method": "r²SCAN", "program": "our DFT code", "energy_above_hull_meV_per_atom": 19, "magnetic_order": "none"}, "notes_on_the_results": {"notes": ["Charges from +3 to −1 were calculated, in a supercell of 80 atoms whose images lie 10.0 Å apart. There, at one mean-value k-point, away from Γ, VASP relaxed 17 defect structures with PBEsol, and then, with r²SCAN, the best at each charge that the defect held. A relaxation stops, often at its first step in the second functional, once it is predicted to gain under 4 meV more in the first or 8 meV in the second, and that gain is counted. One that runs out of steps may have up to 50 meV left. The size correction (after Kumagai and Oba) uses a static permittivity of 10.8 to 11.0 by axis. Of three sites it is on the one that is lowest at a charge of −1, by 0.11 and 0.11 eV in PBEsol. Its other charges were started only there, and on another site its levels may differ. Of the six sites that O has, only three were calculated.", "Aligned by the mean electrostatic potential, HSE06's valence-band top lies 0.73 eV below r²SCAN's, and its conduction-band bottom 0.22 eV above r²SCAN's, whose gap is 1.71 eV with the supercell's settings. Unless it is said below, a deep level stays put while those edges move, so its depth changes by that edge's shift.", "The formation energies and levels are from single points in our DFT code with r²SCAN, at the same k-point, on the structures that VASP relaxed: the perfect cell's and the defect's at charges of +3, +2, +1, 0 and −1. The elements' energies are our DFT code's too, as the chemical potentials are. The structures, the spins, the orbitals that decide which states count and the relaxation that follows a capture are VASP's. So are r²SCAN's own gap and band edges above, and the energy by which the perfect crystal traps a carrier, which therefore compares only roughly with the energies here.", "At a charge of −1, it has 4 In at 2.09 to 2.15 Å, where O had 4 In at 2.14 to 2.21 Å. At a charge of 0, with one unpaired electron and 62% of the atoms' spin on one N, it has 4 In at 2.15 to 2.30 Å, where O had 4 In at 2.14 to 2.21 Å. At a charge of +2, with one unpaired electron and 82% of the atoms' spin on one N and one O, it has 1 O at 1.43 Å and 3 In at 2.27 to 2.40 Å, where O had 4 In at 2.14 to 2.21 Å (of which 1 In is now 3.02 Å away), and lies 0.7 Å off the site, and one O atom has moved 0.9 Å towards the defect's site. At a charge of +3, with two unpaired electrons and 87% of the atoms' spin on one N and one O, it has 1 O at 1.28 Å, where O had 4 In at 2.14 to 2.21 Å (of which 4 In are now 2.34 to 3.09 Å away), and lies 0.8 Å off the site, and one O atom has moved 0.8 Å towards the defect's site.", "These energies put the crystal 19 meV per atom above its competing phases of other formulas, which is within the functional's error, so it is taken as level with them, which narrows the chemical potentials' range or fixes them.", "At a charge of −1 the defect can capture a hole from the valence-band top, which frees 1.90 eV. The energy that the atoms then give to phonons is uncertain, since before they move the captured carrier may lie partly in a band, so it isn't given, and nor is what follows from it. Any error in HSE06's gap passes into these energies. The hole is taken from its band's edge, though by this method it first traps itself in this crystal, by 0.38 eV, which would lower the zero-phonon line by as much.", "The closed shell at a charge of +1 came out unstable beside a stable open one, from whose structure it wasn't started. So a lower form or spin of it may have been missed, and its energy and levels aren't settled. That charge may be the lowest in mid-gap, so the energy there isn't settled.", "These numbers aren't settled, and are only for information. With the Fermi level at the valence-band top, the formation energy came out at 1.84 eV at a charge of +1.", "N₂ and O₂ are taken as no richer than at 1000 K and 1 bar, and all else is at 0 K. With the Fermi level near enough to the valence-band top its energy is below zero, so it would form until it had pushed the Fermi level back.", "Its structure at a charge of +1 isn't described here, and may differ by bonds that are broken or made. No charge more positive than +3 was calculated, though it may reach one, so a level may be missing, and the formation energy too high. Each charge's spin was chosen in PBEsol, at a k-point that splits degenerate levels, so a higher one may be the true one. Only the nearest neighbours are listed, so longer bonds may be left out. HSE06 often makes so wide a gap too narrow, by a few tenths of an eV or, in the widest, by over 2 eV, so levels may lie further from one edge or both than is given, and one just inside the true gap may be missed. The edges' error also passes into the formation energies of charged states, and of those with a shallow or localised carrier.", "With two or more holes, this defect may have a lower structure than the search found, since the atoms around it can then bond or move in more ways than were tried. So the values that this is likeliest to change aren't given, and the others are for the structures that were found."]}, "run_times": {"this_property": ["Our DFT code, r²SCAN single point, 7 runs: from 13 s (40 atoms, 24 k-points) to 3.4 min (80 atoms, 1 k-point, spin-polarised, charged cell) on 4 vCPUs, summing to 8.8 min.", "Our DFT code, HSE06 single point with band energies (40 atoms, 3×3×3 k-mesh, bands at 3 k-points): 5.2 min on 32 vCPUs (AMD EPYC).", "Our DFT code, r²SCAN single point with band energies (40 atoms, 32 k-points, bands at 4 k-points): 14 s on 16 vCPUs (AMD EPYC).", "Our DFT code, r²SCAN DFPT Γ-point phonons, permittivity and Born charges with their ground state (40 atoms, 3×3×3 k-mesh, further k-points of its own for the field's response): 6.8 min on 16 vCPUs (AMD EPYC).", "pydefect, finite-size charge corrections, 19 runs: 2 to 3 s each on 4 vCPUs (AMD EPYC), summing to 43 s.", "Its runs, timed or not, include those on the perfect crystal, and any on an element, but not those behind its hull of competing phases."]}}